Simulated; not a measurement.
{"formula": "C6H8N2S4", "space_group": "P2_1/c", "property": "electric field gradients and quadrupole couplings", "method": {"name": "r²SCAN+rVV10", "program": "dft", "known_error": "In our tests on 74 crystals, 83 quadrupole couplings of various elements lay typically 10% from the measured ones, and within 25% four times in five, though small ones can be far off."}, "notes": ["The gradients are for atoms at rest. Vzz is the tensor's principal value of largest size. A coupling is the size of eQVzz/h, for the isotope's tabulated quadrupole moment Q (Stone, IAEA, INDC(NDS)-0833, 2021). A site's number counts its element's sites in the structure's order.", "Our tests had no ²H, and no ¹⁴N in a molecule. Where water or a CH₃, NH₃ or NH₄ group turns, a measured coupling is an average, and can be far smaller.", "The remaining notes are on the crystal's structure and ground state.", "In a crystal of molecules, the gap in r²SCAN+rVV10 was typically 35 to 45% narrower than by G₀W₀ in our tests."], "caution": "Some of these results are doubtful; see the notes after them.", "structure": {"cell": {"a": 6.224, "b": 7.547, "c": 10.236, "beta": 107.78}, "sites": [["C", "4e", 0.0186, 0.1011, 0.3085], ["C", "4e", 0.2452, 0.0303, 0.3066], ["C", "4e", 0.3196, 0.1693, 0.9447], ["H", "4e", 0.0636, 0.6779, 0.2837], ["H", "4e", 0.0945, 0.4954, 0.1808], ["H", "4e", 0.2366, 0.5245, 0.7065], ["H", "4e", 0.31, 0.5694, 0.8864], ["N", "4e", 0.3989, 0.0254, 0.009], ["S", "4e", 0.0682, 0.2423, 0.4585], ["S", "4e", 0.4437, 0.2137, 0.3372]], "relaxed_in": "r²SCAN+rVV10", "starting_structure": "a measured one from the Crystallography Open Database"}, "values": {"sites": {"C1": {"Vzz_1e21_V_per_m2": 2.8, "asymmetry": 0.41}, "C2": {"Vzz_1e21_V_per_m2": 2.78, "asymmetry": 0.53}, "C3": {"Vzz_1e21_V_per_m2": -2.01, "asymmetry": 0.09}, "H1": {"Vzz_1e21_V_per_m2": 2.72, "asymmetry": 0.03, "isotope": "2H", "quadrupole_coupling_size_MHz": 0.188, "highest_NQR_line_MHz": 0.143}, "H2": {"Vzz_1e21_V_per_m2": 2.68, "asymmetry": 0.03, "isotope": "2H", "quadrupole_coupling_size_MHz": 0.185, "highest_NQR_line_MHz": 0.14}, "H3": {"Vzz_1e21_V_per_m2": 2.62, "asymmetry": 0.01, "isotope": "2H", "quadrupole_coupling_size_MHz": 0.181, "highest_NQR_line_MHz": 0.136}, "H4": {"Vzz_1e21_V_per_m2": 2.68, "asymmetry": 0.04, "isotope": "2H", "quadrupole_coupling_size_MHz": 0.185, "highest_NQR_line_MHz": 0.141}, "N": {"Vzz_1e21_V_per_m2": -7.55, "asymmetry": 0.83, "Vzz_axis": "at 43° to its shortest bond (to C)", "isotope": "14N", "quadrupole_coupling_size_MHz": 3.73, "highest_NQR_line_MHz": 3.57}, "S1": {"Vzz_1e21_V_per_m2": -23.0, "asymmetry": 0.74, "isotope": "33S", "quadrupole_coupling_size_MHz": 38.7, "highest_NQR_line_MHz": 21.0}, "S2": {"Vzz_1e21_V_per_m2": -21.5, "asymmetry": 0.79, "isotope": "33S", "quadrupole_coupling_size_MHz": 36.1, "highest_NQR_line_MHz": 19.8}}}, "ground_state": {"method": "r²SCAN+rVV10", "program": "dft", "energy_above_hull_meV_per_atom": 248, "magnetic_order": "none"}, "notes_on_the_results": {"notes": ["By Löwdin's projections, N's p orbital along the axis of Vzz holds 1.52 electrons, and the two across it 1.14 each on average. These counts move charge from anions to cations, so they compare only between sites with like neighbours, and to about 0.03 electron. In our tests such counts followed large changes of a gradient, but not always those of about 10%.", "Where the asymmetry is near 1, Vzz's sign and axis say little.", "The remaining notes are on the crystal's structure and ground state.", "Its volume ends 6% smaller than in the measured structure from which it began. The calculation leaves out thermal and zero-point expansion."]}, "run_times": {"this_property": ["r²SCAN+rVV10 single point with electric field gradients (40 atoms, 90 k-points): 15 s on 16 vCPUs (AMD EPYC).", "r²SCAN+rVV10 single point (40 atoms, 90 k-points): 20 s on 16 vCPUs (AMD EPYC).", "Together these used 9.3 vCPU-minutes."]}}